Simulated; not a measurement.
{"formula": "KTl2MoF6", "space_group": "Fm-3m", "property": "electric field gradients and quadrupole couplings", "method": {"name": "r²SCAN+U (U = 2.7 eV on Mo)", "program": "dft", "known_error": "In our tests on 74 crystals, none a known magnet or with a U, 83 quadrupole couplings lay typically 10% from the measured ones, but small ones can be far off, and in four salts with nearly degenerate d orbitals Fe's Mössbauer splittings were mostly 1.6 to 3 times too large."}, "notes": ["The gradients are for atoms at rest. Vzz is the tensor's principal value of largest size.", "Spin–orbit coupling is left out, which can move the gradients at and beside Tl. In our tests it moved some heavy elements' by next to nothing, and Bi's in Bi₂Se₃ by over half.", "The gradients are those of the magnetic state, whose order, uneven filling of the orbitals or slight distortion can give a site a gradient or an asymmetry that the structure's symmetry forbids. Where it makes a site's atoms differ, the largest is given.", "The remaining notes are on the crystal's structure and ground state.", "The gap in r²SCAN+U may be too narrow, but a U on Mo or W can also open a gap in a crystal that is really a metal.", "r²SCAN+U can choose the wrong magnetic order, or give one to a crystal that really has none."], "caution": "The crystal's structure or ground state is in some doubt; see the notes after the results.", "structure": {"cell": {"a": 9.056}, "sites": [["K", "4a", 0, 0, 0], ["Tl", "8c", 0.25, 0.25, 0.25], ["Mo", "4b", 0.5, 0.5, 0.5], ["F", "24e", 0.2731, 0, 0]], "relaxed_in": "r²SCAN+U (U = 2.7 eV on Mo)", "starting_structure": "a measured one from the Crystallography Open Database"}, "values": {"sites": {"K": {"Vzz_1e21_V_per_m2": 0.0}, "Tl": {"Vzz_1e21_V_per_m2": 0.0}, "Mo": {"Vzz_1e21_V_per_m2": 0.0}, "F": {"Vzz_1e21_V_per_m2": 5.13, "asymmetry": 0.0, "Vzz_axis": "along ⟨100⟩ (towards a neighbouring Mo)"}}}, "ground_state": {"method": "r²SCAN+U", "program": "dft", "energy_above_hull_meV_per_atom": 14, "magnetic_order": "ferromagnetic", "kind_of_order_is_decided_in_this_method": false}, "notes_on_the_results": {"notes": ["Among the atoms of F, Vzz lies along 3 different directions.", "By Löwdin's projections, F's p orbital along the axis of Vzz holds 1.84 electrons, and the two across it 1.92 each on average. These counts move charge from anions to cations, so they compare only between sites with like neighbours, and to about 0.03 electron. In our tests an imbalance of under 0.2 electron followed the gradient poorly.", "The remaining notes are on the crystal's structure and ground state.", "The magnetic order is undecided, since the lowest states are too close to rank with confidence."]}, "run_times": {"this_property": ["r²SCAN+U single point with electric field gradients (10 atoms, 6×6×6 k-mesh, spin-polarised): 18 s on 4 vCPUs (AMD EPYC).", "r²SCAN+U single point (10 atoms, 6×6×6 k-mesh, spin-polarised): 18 s on 4 vCPUs (AMD EPYC).", "Together these used 2.4 vCPU-minutes."]}}